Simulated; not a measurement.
{"conductor": "Al3Sc (L12)", "boundary": "Σ3 (112)[1-10] symmetric tilt boundary", "disorientation_deg": 60.0, "guest": "C as an interstitial", "series": ["The resistance that guests add to the Σ3 (112)[1-10] symmetric tilt boundary of Al3Sc (L12)", "The resistance that C adds to conductors' grain boundaries"], "method": "Landauer transmission at zero bias between two semi-infinite perfect crystals, from plane-wave PAW DFT in our DFT code, in r²SCAN, PBEsol and LAK (the meta-GGA of Lebeda, Aschebrock and Kümmel), all on one structure. The junction's potential comes from a slab of 237 atoms, with about 15 Å or more of each crystal, k-points that span 38 Å or more, a Gaussian smearing of 0.1 eV and no search for lower electronic states. Each crystal's potential comes from a bulk run of its own. The plane waves fade out smoothly around 390 eV in r²SCAN, 390 eV in PBEsol and 570 eV in LAK. The conductance per area, G, is averaged over the electrons' energies at 300 K, with the atoms at rest, and is summed over 414 inequivalent k-points in r²SCAN, which the program refined. With G₁ and G₂ the perfect crystals' ballistic conductances, the specific resistance is 1/G − (1/G₁ + 1/G₂)/2, a formula that takes the arriving electrons' directions to be randomised. 1 fΩ m² is 10⁻¹⁵ Ω m². Those sizes and methods are of the cell with 1.22 guests per nm². The clean boundary has the same cutoffs, in its own repeat.", "structure_found_by": "The clean boundary is flat, ordered and at 0 K. 9,263 trials on interatomic potentials, ranked by the learned potential PET-MAD, proposed its forms, at the crystal's own composition. r²SCAN relaxed the best in a periodic bicrystal, whose boundaries are about 13 Å apart, and this is the lowest that ended soundly, or the simplest that ties with it. It was then set between two perfect crystals at r²SCAN's lattice, which were held at the offset of that bicrystal's grains, and r²SCAN relaxed the 19 Å between them again, in a slab with about 7 Å or more of each. At 0.61 guests per nm², a learned potential proposed the guest's sites, r²SCAN relaxed 6 of them, and the lowest sound one was taken. Each denser cell starts from that site in a smaller repeat, with no new search, so it needn't be the lowest form at its coverage, and whether it would form wasn't calculated. Every cell was relaxed as a bicrystal with guests at one of its two boundaries, whose grains could part and slide, and then between perfect crystals as the clean one was. The guests are an ordered array, and not a random one. The dilute guest had no moment over 0.1 μB, so no cell has spin.", "tests": "On 15 ordered grain boundaries in 11 conductors, 25 Å of each crystal in the slab changed the resistance by at most 0.5%. Relaxing a region about 10 Å thicker around each of those boundaries changed its resistance by at most 2%. As a second code, SIESTA with TBtrans repeated 200 of our smaller ordered boundaries in PBEsol, on the same structures and by the same formula. Of those, 95 had a guest, and 183 were drawn at random. It gave no result on 2 more. Our DFT code's whole resistance differed from SIESTA's by a median 1.3%, and by at most 20%. In seven null tests, in which the guest was the host's own atom in a shaken supercell, the resistance came within 1.5% of the clean boundary's, and our margin for a real change is twice that. Without the refined run, what the guests add in the main method moved by a median 0.2% of the clean boundary's resistance, and by at most 3%, in 51 cells of 19 cases. A null test at copper's coherent twin was then 3.6% off, so without that run the margin is 7% at a boundary that reflects under a tenth.", "lab_check": "We found no usable measurement of what a known amount of an impurity adds to a boundary's resistance. On elemental metals' clean boundaries this method missed its lab check, as in earlier studies, since real polycrystals resisted up to several times as much.", "the_dilute_site": {"about": "In r²SCAN, PBEsol and RPBE, on r²SCAN's structures, scaled to each method's lattice, at a fixed length and at 0 K. A negative energy favours the boundary over the guest's lowest such site in the bulk. In 20 tests, twice the area moved such an energy by about 0.04 eV on average (3 to 6% of the mean size), and by 0.2 eV at most. The lab check above isn't of these energies.", "sort": "an added atom", "distance_from_the_boundary's_plane_A": 1.79, "segregation_energy_eV": {"r²SCAN": -0.79, "PBEsol": -0.71, "RPBE": -0.68}}, "by_coverage": [{"guests_per_nm2": 0.61, "guests'_spacing_along_their_rows_and_between_those_A": [13.6, 12.1], "doubts": ["Some of these results are doubtful; see the notes after them."], "results": {"r²SCAN": {"specific_resistance_fOhm_m2": 1.87, "conductance_per_fOhm_m2": 0.2742, "perfect_crystal's_ballistic_conductance_per_fOhm_m2": 0.562, "percent_of_channels_reflected": 51.3, "program's_estimate_of_the_k_sum's_error_in_the_conductance_percent": 0.6}, "PBEsol": {"specific_resistance_fOhm_m2": 1.83, "conductance_per_fOhm_m2": 0.2779, "perfect_crystal's_ballistic_conductance_per_fOhm_m2": 0.565, "percent_of_channels_reflected": 50.8, "program's_estimate_of_the_k_sum's_error_in_the_conductance_percent": 0.7}, "LAK": {"specific_resistance_fOhm_m2": 1.87, "conductance_per_fOhm_m2": 0.2738, "perfect_crystal's_ballistic_conductance_per_fOhm_m2": 0.561, "percent_of_channels_reflected": 51.2, "program's_estimate_of_the_k_sum's_error_in_the_conductance_percent": 0.6}}, "clean_boundary's_specific_resistance_fOhm_m2": {"r²SCAN": 1.78, "PBEsol": 1.74, "LAK": 1.77}, "added_resistance_fOhm_m2": {"r²SCAN": 0.09, "PBEsol": 0.09, "LAK": 0.1}, "added_as_percent_of_the_clean": {"r²SCAN": 5, "PBEsol": 5, "LAK": 5}, "agreement": "All 3 methods with a value have it raise the resistance, by 5%.", "in_r²SCAN": {"guest's_neighbours_within_1.25_times_its_shortest_bonds_A": {"Al": [1.98, 1.98, 2.06], "Sc": [2.18, 2.23, 2.35]}, "widening_over_the_clean_boundary_A": 0.01, "grains'_slide_from_the_start_A": 0.01, "largest_change_in_a_distance_under_3.5_A_from_the_start_A": 0.01, "guest's_Bader_charge_e": "left out, as the program doubted its basins"}, "notes_on_the_results": {"doubts": ["In r²SCAN and PBEsol and LAK this cell or the clean one lacks the second, refined self-consistent run, so their difference is less sure.", "In the transmission's longer slab r²SCAN leaves a force of 0.11 eV/Å on a relaxed atom."]}}, {"guests_per_nm2": 1.22, "guests'_spacing_along_their_rows_and_between_those_A": [7.1, 11.6], "doubts": ["Some of these results are doubtful; see the notes after them."], "results": {"r²SCAN": {"specific_resistance_fOhm_m2": 1.89, "conductance_per_fOhm_m2": 0.2724, "perfect_crystal's_ballistic_conductance_per_fOhm_m2": 0.562, "percent_of_channels_reflected": 51.5, "program's_estimate_of_the_k_sum's_error_in_the_conductance_percent": 0.9}, "PBEsol": {"specific_resistance_fOhm_m2": 1.86, "conductance_per_fOhm_m2": 0.2755, "perfect_crystal's_ballistic_conductance_per_fOhm_m2": 0.565, "percent_of_channels_reflected": 51.2, "program's_estimate_of_the_k_sum's_error_in_the_conductance_percent": 0.9}, "LAK": {"specific_resistance_fOhm_m2": 1.89, "conductance_per_fOhm_m2": 0.2719, "perfect_crystal's_ballistic_conductance_per_fOhm_m2": 0.561, "percent_of_channels_reflected": 51.5, "program's_estimate_of_the_k_sum's_error_in_the_conductance_percent": 0.9}}, "clean_boundary's_specific_resistance_fOhm_m2": {"r²SCAN": 1.78, "PBEsol": 1.74, "LAK": 1.77}, "added_resistance_fOhm_m2": {"r²SCAN": 0.11, "PBEsol": 0.12, "LAK": 0.12}, "added_as_percent_of_the_clean": {"r²SCAN": 6, "PBEsol": 7, "LAK": 7}, "agreement": "All 3 methods with a value have it raise the resistance, by 6% to 7%.", "in_r²SCAN": {"guest's_neighbours_within_1.25_times_its_shortest_bonds_A": {"Al": [1.98, 1.98, 2.06], "Sc": [2.18, 2.23, 2.34]}, "widening_over_the_clean_boundary_A": 0.02, "grains'_slide_from_the_start_A": 0.06, "largest_change_in_a_distance_under_3.5_A_from_the_start_A": 0.07, "guest's_Bader_charge_e": "left out, as the program doubted its basins"}, "notes_on_the_results": {"doubts": ["In r²SCAN and PBEsol and LAK this cell or the clean one lacks the second, refined self-consistent run, so their difference is less sure.", "In the transmission's longer slab r²SCAN leaves a force of 0.11 eV/Å on a relaxed atom."]}}], "the_boundary": {"about": "In r²SCAN, for the clean boundary in the periodic bicrystal. A bond joins unlike atoms within 3.61 Å. An atom is disturbed if its neighbours lie, as a root mean square, over a tenth of the shortest bond from their places in either grain.", "lattice_constants_A": [4.087, 4.087, 4.087], "energy_J_m2": 0.94, "excess_volume_A3_per_A2": 0.29, "repeat's_area_A2": 81.8, "the_boundary's_plane_is": "no mirror or glide plane", "disturbed_atoms_per_nm2": 31.8, "net_bonds_missing_per_nm2": 4.9, "shortest_distances_A": {"bicrystal": {"Al–Al": 2.67, "Al–Sc": 2.76, "Sc–Sc": 3.05}, "bulk": {"Al–Al": 2.89, "Al–Sc": 2.89, "Sc–Sc": 4.09}}}, "structure_at_1.22_guests_per_nm2": {"guest's_place_among_the_atoms_between_counted_from_0": 52, "repeat_in_the_plane_A": [[11.5587, 0.0, 0.0], [0.0, 7.0782, 0.0]], "lower_crystal": {"fills_the_heights_below_A": 3.111, "vectors_A": [[5.7793, 0.0, 0.0], [0.0, 7.0782, 0.0], [-2.8897, 2.3594, 1.6684]], "atoms_A": [["Sc", 5.779, 2.251, 6.031], ["Al", 4.335, 2.251, 8.533], ["Al", 7.224, 2.251, 8.533], ["Al", 5.779, 4.61, 7.699]]}, "atoms_between_A": [["Al", 1.447, 2.255, 3.525], ["Al", 4.329, 2.254, 3.525], ["Al", 7.23, 2.255, 3.526], ["Al", 10.11, 2.255, 3.525], ["Al", 0.0, 6.963, 4.371], ["Al", 5.779, 6.96, 4.365], ["Sc", 8.672, 6.964, 4.357], ["Sc", 2.887, 6.964, 4.356], ["Al", 10.12, 4.616, 5.214], ["Al", 1.44, 4.615, 5.212], ["Al", 4.336, 4.609, 5.208], ["Al", 7.224, 4.607, 5.208], ["Al", 8.675, 2.253, 6.013], ["Al", 2.885, 2.251, 6.014], ["Sc", 5.779, 2.24, 6.022], ["Sc", 0.001, 2.254, 6.023], ["Al", 4.326, 6.944, 6.856], ["Al", 7.232, 6.945, 6.858], ["Al", 1.441, 6.957, 6.875], ["Al", 10.12, 6.957, 6.877], ["Al", 5.78, 4.59, 7.738], ["Al", -0.001, 4.618, 7.752], ["Sc", 2.892, 4.602, 7.757], ["Sc", 8.669, 4.605, 7.762], ["Al", 7.228, 2.217, 8.47], ["Al", 4.33, 2.217, 8.474], ["Al", 10.123, 2.242, 8.491], ["Al", 1.433, 2.244, 8.493], ["Sc", 5.782, 6.942, 9.325], ["Al", 2.904, 6.939, 9.369], ["Al", 8.659, 6.942, 9.387], ["Sc", 0.005, 6.989, 9.418], ["Al", 10.067, 4.684, 10.39], ["Al", 1.495, 4.679, 10.391], ["Al", 4.353, 4.646, 10.457], ["Al", 7.205, 4.659, 10.479], ["Sc", 8.658, 2.261, 10.84], ["Sc", 2.885, 2.247, 10.848], ["Al", 5.782, 2.235, 10.879], ["Al", 11.542, 2.358, 10.978], ["Al", 4.375, 6.981, 11.895], ["Al", 1.566, 6.974, 11.91], ["Al", 7.213, 6.977, 11.915], ["Al", 9.988, 7.004, 11.929], ["Sc", 0.028, 4.777, 13.037], ["Al", 4.412, 2.455, 13.127], ["Al", 7.151, 2.462, 13.15], ["Al", 1.478, 2.347, 13.204], ["Al", 10.001, 2.34, 13.225], ["Sc", 3.013, 4.89, 13.579], ["Sc", 8.598, 4.853, 13.682], ["Al", 5.815, 4.994, 13.679], ["C", 1.451, 3.763, 14.595], ["Al", 1.368, 0.099, 14.618], ["Al", 4.357, 0.169, 14.656], ["Al", 10.161, 0.016, 14.655], ["Al", 7.168, 0.158, 14.675], ["Al", 2.86, 2.578, 15.516], ["Al", 8.597, 2.53, 15.56], ["Sc", 5.732, 2.558, 15.576], ["Sc", 11.482, 2.48, 15.594], ["Al", 1.353, 4.911, 16.21], ["Al", 10.03, 4.878, 16.282], ["Al", 7.179, 4.913, 16.289], ["Al", 4.33, 4.929, 16.292], ["Sc", 2.833, 0.154, 17.146], ["Al", 11.498, 0.097, 17.143], ["Al", 5.728, 0.156, 17.161], ["Sc", 8.624, 0.152, 17.186], ["Al", 4.277, 2.527, 18.021], ["Al", 7.171, 2.508, 18.031], ["Al", 1.397, 2.483, 18.032], ["Al", 10.04, 2.495, 18.039], ["Al", 2.847, 4.841, 18.796], ["Sc", 11.509, 4.843, 18.796], ["Al", 8.618, 4.863, 18.827], ["Sc", 5.734, 4.873, 18.823], ["Al", 4.283, 0.135, 19.669], ["Al", 1.401, 0.113, 19.657], ["Al", 10.062, 0.124, 19.678], ["Al", 7.173, 0.138, 19.684], ["Al", 5.727, 2.501, 20.52], ["Al", 11.506, 2.498, 20.515], ["Sc", 8.618, 2.497, 20.513], ["Sc", 2.837, 2.491, 20.5], ["Al", 7.179, 4.863, 21.343], ["Al", 4.275, 4.863, 21.337], ["Al", 1.4, 4.854, 21.334], ["Al", 10.06, 4.857, 21.342], ["Al", 8.62, 0.135, 22.181], ["Al", 2.84, 0.133, 22.178], ["Sc", 11.511, 0.134, 22.17], ["Sc", 5.729, 0.137, 22.178]], "upper_crystal": {"fills_the_heights_above_A": 22.601, "vectors_A": [[-5.7793, 0.0, 0.0], [0.0, -7.0782, 0.0], [2.8897, -2.3594, 1.6684]], "atoms_A": [["Sc", 5.728, 4.862, 18.848], ["Al", 7.173, 4.862, 21.35], ["Al", 4.283, 4.862, 21.35], ["Al", 5.728, 2.502, 20.516]]}}, "run_times": ["r²SCAN relaxation between two leads, in our DFT code (156 atoms): 12 s on one H200.", "r²SCAN relaxation of a bicrystal and its third vector, in our DFT code, 4 runs (120 to 241 atoms): 41 to 144 s each on 32 vCPUs (AMD EPYC, AMD EPYC 9755, Intel Xeon).", "r²SCAN relaxation between two leads, in our DFT code, 2 runs (157 to 313 atoms): 82 to 266 s each on 32 vCPUs (AMD EPYC, Intel Xeon).", "r²SCAN transmission in our DFT code (473 atoms): 511 s on one H100.", "PBEsol transmission in our DFT code (473 atoms): 502 s on one H100.", "LAK transmission in our DFT code (473 atoms): 3,534 s on one H100.", "r²SCAN transmission in our DFT code, 2 runs (236 to 237 atoms): 3,468 to 3,943 s each on 32 vCPUs (AMD EPYC 9755, Intel Xeon).", "PBEsol transmission in our DFT code, 2 runs (236 to 237 atoms): 1,218 to 4,627 s each on 32 vCPUs (AMD EPYC, Intel Xeon).", "LAK transmission in our DFT code, 2 runs (236 to 237 atoms): 2,764 to 4,197 s each on 32 vCPUs (AMD EPYC)."]}